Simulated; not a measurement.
{"formula": "SrLa2ZrO6", "space_group": "R3", "property": "effective masses", "method": {"name": "r²SCAN without spin–orbit coupling or phonons, as the bare bands' conductivity masses, averaged over each edge's carriers at 300 K", "program": "The DFT code and BoltzTraP2 26.3.1", "known_error": "We have no test on bands as narrow as its holes', whose masses depend strongly on the functional, and whose real carriers often hop as small polarons, while in our tests the electrons' masses of 12 semiconductors were 8% off HSE06's."}, "notes": ["A carrier's mass is the harmonic mean over directions.", "The distance to the next band is the least at one k-point, among the states within 0.1 eV of the edge.", "Coordinates of k are in the reciprocal axes of the conventional cell.", "The remaining notes are on the crystal's structure and ground state.", "The gap in r²SCAN is typically 20 to 30% too narrow, by our tests."], "structure": {"cell": {"a": 6.034, "c": 15.243}, "sites": [["Sr", "3a", 0, 0, 0], ["La", "3a", 0, 0, 0.2278], ["La", "3a", 0, 0, 0.7289], ["Zr", "3a", 0, 0, 0.5096], ["O", "9b", 0.0511, 0.3382, 0.1136], ["O", "9b", 0.0652, 0.6646, 0.271]], "relaxed_in": "r²SCAN", "starting_structure": "a calculated one from the Alexandria database"}, "values": {"electron_mass_mₑ": 0.91, "electron_masses_by_direction_mₑ": {"in the ab plane": 1.2, "along c": 0.63}, "electron_density_of_states_mass_mₑ": 0.85, "effective_density_of_conduction_states_at_300_K_per_cm3": 2e+19, "conduction_bottom_at": "Γ", "distance_to_the_next_conduction_band_eV": 0.45, "hole_mass_mₑ": 3.1, "hole_masses_by_direction_mₑ": {"in the ab plane": 2.5, "along c": 6.6}, "hole_density_of_states_mass_mₑ": 9.2, "effective_density_of_valence_states_at_300_K_per_cm3": 7e+20, "valence_top_at": "near k = (0.54, −0.47, 0.53)", "distance_to_the_next_valence_band_eV": 0.06}, "ground_state": {"method": "r²SCAN", "program": "dft", "energy_above_hull_meV_per_atom": 67, "magnetic_order": "none"}, "run_times": {"this_property": ["r²SCAN single point with band energies, 2 runs (10 atoms, 4×4×4 k-mesh): 8 s (bands at 1 k-point) and 17 s (bands at 60 k-points) on 4 vCPUs (AMD EPYC).", "r²SCAN single point with band energies, 4 runs (10 atoms, 4×4×4 k-mesh): from 13 s (bands at 264 k-points) to 19 s (bands at 320 k-points) on 16 vCPUs (AMD EPYC), summing to 68 s.", "BoltzTraP2, band interpolation and Boltzmann transport (10 atoms, 6 bands, 576 irreducible k-points): 10 s on 4 vCPUs (AMD EPYC).", "Together these used 20 vCPU-minutes."]}}